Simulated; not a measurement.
{"formula": "InGeS3", "space_group": "P-31m", "property": "effective masses", "method": {"name": "r²SCAN+rVV10 without spin–orbit coupling or phonons, as the bare bands' conductivity masses, averaged over each edge's carriers at 300 K", "program": "The DFT code and BoltzTraP2 26.3.1", "known_error": "In our tests against HSE06 with spin–orbit coupling, r²SCAN's mean masses were 8% off for the electrons of 12 semiconductors and 13% off for the holes of nine, which were mostly too light."}, "notes": ["A carrier's mass is the harmonic mean over directions.", "The distance to the next band is the least at one k-point, among the states within 0.1 eV of the edge.", "Coordinates of k are in the reciprocal axes of the conventional cell.", "The remaining notes are on the crystal's structure and ground state.", "The gap in r²SCAN+rVV10 is typically 20 to 30% too narrow, by our tests."], "values": {"electron_mass_mₑ": 0.21, "electron_masses_by_direction_mₑ": {"in the ab plane": 0.19, "along c": 0.27}, "electron_density_of_states_mass_mₑ": 0.21, "effective_density_of_conduction_states_at_300_K_per_cm3": 2.4e+18, "conduction_bottom_at": "Γ", "distance_to_the_next_conduction_band_eV": 0.78, "hole_mass_mₑ": 1.2, "hole_masses_by_direction_mₑ": {"in the ab plane": 2.5, "along c": 0.61}, "hole_density_of_states_mass_mₑ": 4.3, "effective_density_of_valence_states_at_300_K_per_cm3": 2.2e+20, "valence_top_at": "near k = (0.33, 0.24, 0.14)", "distance_to_the_next_valence_band_eV": 0.37}, "structure": {"cell": {"a": 6.298, "c": 6.548}, "sites": [["In", "2c", "1/3", "2/3", 0], ["Ge", "2e", 0, 0, 0.1782], ["S", "6k", 0.3433, 0, 0.2581]], "relaxed_in": "r²SCAN+rVV10", "starting_structure": "a calculated one from the Alexandria database"}, "ground_state": {"method": "r²SCAN+rVV10", "program": "dft", "energy_above_hull_meV_per_atom": 0, "magnetic_order": "none"}, "run_times": {"this_property": ["r²SCAN+rVV10 single point with band energies, 3 runs (10 atoms, 4×4×4 k-mesh): from 9 s (bands at 44 k-points) to 21 s (bands at 29 k-points) on 4 vCPUs, summing to 41 s.", "r²SCAN+rVV10 single point with band energies, 4 runs (10 atoms, 4×4×4 k-mesh): from 6 s (bands at 190 k-points) to 10 s (bands at 320 k-points) on 16 vCPUs (AMD EPYC), summing to 35 s.", "BoltzTraP2, band interpolation and Boltzmann transport (10 atoms, 3 bands, 475 irreducible k-points): 26 s on 4 vCPUs (Intel Xeon).", "Together these used 14 vCPU-minutes."]}}